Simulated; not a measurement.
{"property": "charge levels of a point defect", "host": "bulk 2H-WSe₂", "formula": "WSe2", "space_group": "P6_3/mmc", "defect": "P on a site of Se", "symbol": "P_Se", "method": "The defects' values and the gaps are calculated by DFT, and not measured. The main ones are the hybrid HSE06's, with r²SCAN's beside them where those were obtained. The program is the DFT code, a plane-wave PAW code, at 420 eV, with one mean-value k-point in each supercell. In every functional the cell is held at the measured lattice, and the host's sites and the distances between them are r²SCAN's. At each charge r²SCAN relaxed many starts in the small cell (sites, bonds made or broken, spins and random moves), and the best of those in the main cell. HSE06 then relaxed the best few at the charges that might be stable, with further starts where a carrier might settle on one atom. Charged cells have Kumagai and Oba's correction (Phys. Rev. B 89, 195205), by our own code, with the static permittivity. Band edges are the perfect crystal's in the same functional, a hybrid's from a coarse mesh plus r²SCAN's change to a fine one, and they aren't shifted to the measured gap. As a check of the size, r²SCAN's lowest structures were relaxed again in the large cell. There is no spin–orbit coupling, dispersion term or vibrational energy. Each run's spin is collinear and fixed. Open shells with no net spin were tried only on dangling bonds in a covalent crystal, or where some moments had turned over by themselves. Holes on separate anions were mostly tried only with parallel spins, so their net spin is undecided.", "known_error": "Against 60 measured levels of pairs, most of them in Si and none a deep one in an oxide, this method's HSE06 missed by 0.09 eV on average and by at most 0.42, so close levels or spins may be in the wrong order, and 14 of the 60 came out metastable or at or beyond a band's edge. Against 18 measured binding energies HSE06 missed by 0.21 eV on average and by at most 0.74, nearly always binding too strongly. Other functionals' values weren't checked against measurements. Levels in wide-gap oxides and nitrides are probably less sure, since they move with the share of exact exchange. The large cell moved about 95% of r²SCAN's levels and bindings by 0.09 eV or less, though it tends to move a layered host's further. Searching 61 defects again, with three times the random moves, found a lower state in HSE06 for 5 of them, by 0.2 to 0.5 eV, and at 7 of 183 stable charges.", "definitions": "Each charge has the lowest sites, shape and spin that were found for it, so a level may join states on unlike sites. Levels are thermodynamic. Stable charges, structures and unlabelled values are HSE06's. A level at or just beyond an edge is of a localised state, and may lie inside the real gap, above all where HSE06's is too narrow. Another functional's values are for the same charges, from its own valence band, and may lie outside its own gap. They're left out where no such state was obtained in it, or its lowest isn't counted. A state isn't counted if a carrier has over 30% of its weight spread on the far half of the atoms, so shallow, hydrogen-like levels are missing, and such a donor or acceptor shows as charged across the gap. Nor is one in which the host breaks down at an extreme charge, by joining its anions with more holes than the parts bring or by further atoms leaving their sites, though most that have a milder charge's shape do count, as do most pairs with v_O at +2. Such states weren't searched in full. A state's energy is its cell's less the perfect cell's, with its electrons exchanged at the valence band's top and no reservoir for its atoms. Its nearest atoms are in Å from its middle. An atom's moment is the spin in its share of the cell, which can be a neighbour's dangling bond's. A small v is a vacancy.", "notes_with_values_in_HSE06_unless_they_name_another_method": [], "band_gap_eV": {"HSE06": 1.45, "r2SCAN": 1.1}, "stable_charges_in_HSE06": [0, -1], "charge_transition_levels": [{"transition": "(0/-1)", "above_valence_band_eV": {"HSE06": 0.15, "r2SCAN": 0.07, "r2SCAN_in_the_large_cell": 0.07}, "below_conduction_band_in_HSE06_eV": 1.3}], "states": [{"method": "HSE06", "charge": 0, "stable_for_fermi_levels_eV": [0.0, 0.15], "net_spin_μB": 1, "structure": "One P lies on a 3-fold site of Se, with 3 W at 2.40 Å. Its largest moments, in μB, are 0.17 on P.", "energy_eV": {"HSE06": 4715.719}, "of_which_Kumagai_Oba_correction_eV": 0, "nearest_atoms": ["P 0.00 0.00 0.00", "W 0.00 -1.87 -1.51", "W -1.62 0.93 -1.51", "W 1.62 0.93 -1.51", "Se 0.00 0.00 -3.21", "Se 1.64 -2.83 0.14", "Se 1.63 2.83 0.14", "Se 3.27 0.00 0.14", "Se -3.27 0.00 0.14", "Se -1.63 2.83 0.14", "Se -1.64 -2.83 0.14"]}, {"method": "HSE06", "charge": -1, "stable_for_fermi_levels_eV": [0.15, 1.45], "net_spin_μB": 0, "structure": "One P lies on a 3-fold site of Se, with 3 W at 2.44 Å.", "energy_eV": {"HSE06": 4715.865}, "of_which_Kumagai_Oba_correction_eV": 0.174, "nearest_atoms": ["P 0.00 0.00 0.00", "W 0.00 -1.86 -1.57", "W -1.61 0.93 -1.57", "W 1.61 0.93 -1.58", "Se 3.25 0.00 0.09", "Se -1.62 -2.82 0.09", "Se -3.25 0.00 0.09", "Se 1.63 2.82 0.09", "Se 1.63 -2.82 0.09", "Se -1.63 2.82 0.09", "Se 0.00 0.00 -3.27"]}], "search": {"charges_tried": [-3, -2, -1, 0, 1, 2, 3], "r2SCAN_relaxations_in_the_small_cell": 222, "r2SCAN_relaxations_in_the_main_cell": 8, "HSE06_relaxations": 3}, "host_crystal": {"lattice": "measured (Schutte et al., Journal of Solid State Chemistry, 1987, doi:10.1016/0022-4596(87)90057-0), with the atoms relaxed in r²SCAN", "primitive_cell_Å": ["3.2820 0.0000 0.0000", "-1.6410 2.8423 0.0000", "0.0000 0.0000 12.9600"], "atoms_Å": ["W 0.0000 1.8949 3.2400", "W 1.6410 0.9474 9.7200", "Se 0.0000 1.8949 8.0526", "Se 1.6410 0.9474 4.9074", "Se 1.6410 0.9474 1.5726", "Se 0.0000 1.8949 11.3874"], "static_permittivity_in_r2SCAN_xx_yy_zz": [14.7, 14.7, 6.8], "supercells": {"small": {"atoms": 72, "nearest_image_Å": 11.4}, "main": {"atoms": 120, "nearest_image_Å": 13.1, "matrix": [[0, -4, 0], [1, 0, 1], [-5, -3, 0]], "k_point": [0.23, 0.27, 0.25]}, "large": {"atoms": 240, "nearest_image_Å": 18.3}}}, "run_times": ["search of many r²SCAN relaxations, four at a time, in the small cell, 7 runs (72 atoms): 726 to 2,655 s each on 16 vCPUs (AMD EPYC).", "r²SCAN relaxation, in the main cell, 9 runs: 88 to 284 s each on 8 vCPUs (AMD EPYC).", "HSE06 band edges, in the primitive cell (6 atoms): 15 s on 32 vCPUs (AMD EPYC).", "r²SCAN band edges, in the primitive cell, 2 runs (6 atoms): 6 to 10 s each on 32 vCPUs (AMD EPYC).", "HSE06 relaxation, in the main cell, 4 runs: 8 to 17 s each on one H100.", "r²SCAN relaxation, in the large cell, 4 runs: 6 to 13 s each on one H100."]}